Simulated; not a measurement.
{"formula": "Hg4TeSeS2", "space_group": "I-42m", "property": "Seebeck coefficient against doping and temperature", "of": {"carriers": "electrons"}, "method": {"name": "Boltzmann equation at a constant relaxation time, on r²SCAN's bands with spin–orbit coupling and without rVV10", "program": "The DFT code and BoltzTraP2 26.3.1", "known_error": "In our tests on six undoped semimetals at 300 K, it had the wrong sign in four, and missed the measured coefficients by 9 to 177 μV/K. In later tests with the DFT code on ScAs and WSi₂, whose bands overlap by over 1 eV, it had the right signs, and missed their small coefficients by up to 7 μV/K. In our tests on 18 doped crystals with gaps under 1 eV in r²SCAN, it missed 76 measured coefficients by 24 μV/K in the median, and nine in ten by under 100."}, "notes": ["BoltzTraP2 interpolated the bands from 163 k-points that symmetry leaves distinct, and misses further points near the edges by about 1 meV.", "The undoped values hang on the gap, and the coefficient above all on the assumption that electrons and holes have the same relaxation time.", "Each mass is that of one parabolic band with as many electrons and the same conductivity or Seebeck coefficient. Those are of the electrons alone, and count the undoped crystal's own among them.", "The values without an axis are for grains of all orientations side by side.", "While one sign of carrier conducts, the coefficient depends on how the relaxation time changes with energy, and not on its length. The second set of values has scattering in proportion to the density of states, which in doped crystals missed measurements by more, nearly always falling short, and sometimes had the wrong sign.", "Doping only moves the Fermi level in the static crystal's bands, which is crude at 10²¹ per cm³. Phonon drag and polarons are left out, and whether the crystal can be so doped or so heated isn't calculated."], "caution": "Some of these results are doubtful; see the notes after them.", "structure": {"cell": {"a": 6.117, "c": 12.222}, "sites": [["Hg", "8i", 0.2406, 0.2406, 0.3649], ["Te", "2a", 0, 0, 0], ["Se", "2b", 0, 0, 0.5], ["S", "4d", 0, 0.5, 0.25]], "relaxed_in": "r²SCAN+rVV10", "starting_structure": "a calculated one from the Alexandria database"}, "values": {"net_doping_per_cm3": [1e+18, 1e+19, 1e+20, 1e+21], "seebeck_coefficient_microvolt_per_K": {"300 K": [-74, -72, -23, null], "600 K": [-54, -81, -47, null], "900 K": [-42, -61, -69, null]}, "seebeck_coefficient_with_scattering_by_density_of_states_microvolt_per_K": {"300 K": [-107, -41, -1, null], "600 K": [-85, -64, -4, null], "900 K": [-72, -63, -10, null]}, "seebeck_coefficient_by_axis_microvolt_per_K": {"a": {"300 K": [-77, -70, -23, null], "600 K": [-51, -78, -46, null], "900 K": [-37, -57, -68, null]}, "c": {"300 K": [-67, -77, -24, null], "600 K": [-59, -86, -48, null], "900 K": [-51, -69, -71, null]}}, "conductivity_over_relaxation_time_1e18_per_ohm_m_s": {"300 K": [0.82, 2.1, 12, null], "600 K": [2.2, 2.8, 12, null], "900 K": [3.9, 4.3, 11, null]}, "conductivity_over_relaxation_time_by_axis_1e18_per_ohm_m_s": {"a": {"300 K": [0.86, 2.2, 12, null], "600 K": [2.3, 2.8, 12, null], "900 K": [4.0, 4.4, 12, null]}, "c": {"300 K": [0.72, 1.9, 12, null], "600 K": [2.0, 2.6, 12, null], "900 K": [3.7, 4.1, 11, null]}}, "undoped_seebeck_coefficient_microvolt_per_K": {"300 K": -60, "600 K": -49, "900 K": -39}, "undoped_seebeck_coefficient_with_scattering_by_density_of_states_microvolt_per_K": {"300 K": -115, "600 K": -87, "900 K": -73}, "undoped_seebeck_coefficient_by_axis_microvolt_per_K": {"a": {"300 K": -64, "600 K": -47, "900 K": -35}, "c": {"300 K": -49, "600 K": -54, "900 K": -48}}, "undoped_conductivity_over_relaxation_time_1e18_per_ohm_m_s": {"300 K": 0.76, "600 K": 2.1, "900 K": 3.9}, "undoped_conductivity_over_relaxation_time_by_axis_1e18_per_ohm_m_s": {"a": {"300 K": 0.8, "600 K": 2.2, "900 K": 4.0}, "c": {"300 K": 0.68, "600 K": 2.0, "900 K": 3.7}}, "undoped_carriers_of_each_sign_per_cm3": {"300 K": 2.8e+18, "600 K": 9.4e+18, "900 K": 2e+19}, "fermi_level_above_the_conduction_band_bottom_eV": {"300 K": [0.04, 0.11, 0.45, null], "600 K": [0.09, 0.13, 0.44, null], "900 K": [0.14, 0.17, 0.42, null]}, "conductivity_mass_in_electron_masses": {"300 K": [0.13, 0.14, 0.24, null], "600 K": [0.15, 0.16, 0.24, null], "900 K": [0.18, 0.18, 0.25, null]}, "seebeck_mass_in_electron_masses": {"300 K": [0.13, 0.12, 0.17, null], "600 K": [0.13, 0.13, 0.17, null], "900 K": [0.14, 0.14, 0.17, null]}, "highest_power_factor_over_relaxation_time_1e10_W_per_m_K2_s": {"300 K": 1.1, "600 K": 2.8, "900 K": 5.4}, "doping_at_that_power_factor_per_cm3": {"300 K": 8e+18, "600 K": 3e+19, "900 K": 1e+20}, "seebeck_coefficient_at_that_power_factor_microvolt_per_K": {"300 K": -81, "600 K": -72, "900 K": -68}, "gap_of_these_bands_eV": 0.01}, "ground_state": {"method": "r²SCAN+rVV10", "program": "dft", "energy_above_hull_meV_per_atom": 45, "magnetic_order": "none"}, "notes_on_the_results": {"notes": ["The undoped crystal's own electrons and holes change the coefficient by 10 μV/K or more up to 10¹⁸ per cm³ at 300 K, up to 10¹⁹ at 600 K and up to 10¹⁹ at 900 K, and the second set's often at heavier doping and lower temperature too. Those values hang on the gap, and on giving electrons and holes the same relaxation time. r²SCAN usually makes a gap too narrow.", "The bands have next to no gap or overlap, against a gap or overlap of under 0.05 eV without spin–orbit coupling. A narrow gap or an overlap can change much with the method, and these results with it.", "Within 0.3 eV of their bottom, the conduction bands have minima at Γ (one valley).", "If the real crystal has a gap, even HSE06 may leave it too narrow or closed, since the structure was relaxed without one, which can move the bonds that set it.", "A null Seebeck coefficient at one doping is where the Fermi level would lie over 0.5 eV beyond the gap, which wasn't calculated.", "The highest power factor is sought among the dopings of 10¹⁷ to 10²¹ per cm³ that give the coefficient the carriers' own sign, and leave the Fermi level within 0.5 eV of the gap. At 300, 600 and 900 K its coefficient is under 100 μV/K in size, so the carriers' own conduction of heat would leave a poor thermoelectric.", "The remaining notes are on the crystal's structure and ground state.", "The ground state's bands, in r²SCAN+rVV10, touch or overlap only slightly, and that functional can close a real gap."]}, "run_times": {"this_property": ["r²SCAN single point, 2 runs (8 atoms): 9 s (36 k-points) and 28 s (392 k-points) on 4 vCPUs (AMD EPYC).", "r²SCAN single point with band energies, 2 runs (8 atoms, 200 k-points): 15 s (bands at 112 k-points) and 16 s (bands at 301 k-points) on 16 vCPUs (AMD EPYC).", "r²SCAN single point with band energies (8 atoms, 200 k-points, bands at 3 k-points): 13 s on 4 vCPUs (AMD EPYC).", "r²SCAN+SOC single point with band energies, 4 runs (8 atoms, 245 k-points): from 24 s (bands at 19 k-points) to 46 s (bands at 71 k-points) on 16 vCPUs (AMD EPYC), summing to 2.3 min.", "BoltzTraP2, band interpolation and Boltzmann transport (8 atoms, 8 bands, 163 irreducible k-points): 8 s on 4 vCPUs (AMD EPYC).", "BoltzTraP2, band interpolation and search for valleys (8 atoms, 8 bands, 163 irreducible k-points): 9 s on 4 vCPUs (AMD EPYC).", "Together these used 50 vCPU-minutes."]}}